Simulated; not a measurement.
{"title": "Fe dissolved in IrO₂", "series": ["Fe in conducting borides, oxides and phosphides, between the sites", "Fe in conducting borides, oxides and phosphides, on a metal's site", "Fe in conducting borides, oxides and phosphides, on a non-metal's site", "Guests in IrO₂, between the sites", "Guests in IrO₂, on the Ir site", "Guests in IrO₂, on the O site"], "method": "Plane-wave PAW DFT in our DFT code, in a neutral periodic cell of the ideal crystal, of fixed size, at 0 K, with no zero-point energy or spin–orbit coupling. The learned potentials PET-MAD-S 1.6 and PET-OMat-S 1.0 proposed starting structures, and give none of the values. r²SCAN relaxed them with quicker settings: a 2×2×2 k-mesh, a smearing of 0.2 eV, coarser grids, larger cores for a host's late metals, and plane waves that fade out around 390 eV. r²SCAN's energies are single points at those structures, on a 5×5×5 mesh (interpolated from a coarser one) with that cutoff at 570 eV and a search for lower electronic and magnetic states, and are extrapolated from a smearing of 0.1 eV to none. PBEsol, RPBE and optB86b-vdW gave single points on the coarse mesh, with spin only where r²SCAN has moments and with those structures stretched to each one's own lattice, and take r²SCAN's correction for the mesh.", "definitions": "A solution energy is that of putting one guest atom in the crystal, and is positive where that costs energy. The guest comes from body-centred cubic Fe, whose atoms' moments, in μB, are 2.6 in r²SCAN, 2.1 in PBEsol, 2.2 in RPBE and 2.1 in optB86b-vdW. A removed host atom goes to a reservoir at either of two limits. Each is where the host meets that pure element (face-centred cubic Ir; O₂ gas) or, if that comes first, where the other element's vacancies cost nothing. Each method has its own limits, which are named as in r²SCAN. These are outer bounds, which ignore antisites, the host's other compounds and any that the guest would form. A relaxation volume is by how much the defect would swell the crystal at a fixed shape (which the bulk modulus also assumes), from the cell's pressure. The strain energy is roughly what that swelling would take off the solution energy, and hasn't been taken off. A route's highest saddle includes the making of any vacancy, and so is its activation energy in equilibrium, along its easiest direction. Routes and sites that aren't listed aren't compared, and may be lower.", "known_errors": "These solution energies haven't been checked against measurements. Interstitials' barriers in compounds haven't been checked against measurements. In compounds, activation energies were on average 51% off the measured ones, and 9 of 10 were too high. That misses our mark for the values. In tests, a final mesh 1.6 times as dense moved 9 solution energies by 0.03 eV on average (0.9% of their size, and 0.06 eV at most). Cells of twice the size moved 15 solution energies by 0.05 eV on average (1.4% of their size, and 0.19 eV at most). VASP in our DFT code's place moved 9 solution energies by 0.01 eV on average (0.3% of their size, and 0.03 eV at most).", "doubts": ["Some of these results are doubtful; see the notes after them."], "host": {"name": "IrO₂", "structure": "rutile", "space_group": "P4_2/mnm (136)", "r²SCAN lattice constants, Å": [4.488, 4.488, 3.161], "r²SCAN bulk modulus, GPa": 305, "supercell": "144 sites, at least 12.69 Å from their images", "formation energy, eV per atom": {"r²SCAN": -0.95, "PBEsol": -0.88, "RPBE": -0.61, "optB86b-vdW": -0.95}, "r²SCAN mean Bader charges, e": {"Ir": 1.86, "O": -0.93}, "r²SCAN chemical potentials, in eV from the pure elements'": {"Ir-rich": {"Ir": 0.0, "O": -1.43}, "O-rich": {"Ir": -2.86, "O": 0.0}}}, "sites": {"on the Ir site": {"solution energy, eV": {"against pure Ir": {"r²SCAN": -1.57, "PBEsol": -1.01, "RPBE": -1.33, "optB86b-vdW": -1.1}, "Ir-rich": {"r²SCAN": -1.57, "PBEsol": -1.01, "RPBE": -1.33, "optB86b-vdW": -1.1}, "O-rich": {"r²SCAN": -4.42, "PBEsol": -3.67, "RPBE": -3.16, "optB86b-vdW": -3.94}}, "agreement": "r²SCAN, PBEsol, RPBE and optB86b-vdW put its value against pure Ir from -1.57 to -1.01 eV, a spread of 36% of r²SCAN's value.", "in r²SCAN": {"guest's nearest atoms' distances, Å": {"O": [1.98, 1.98, 2.0, 2.0, 2.0, 2.0]}, "guest's Bader charge, e": 1.88, "guest's Bader volume, Å³": 7.7, "guest's moment, μB": 3.99, "relaxation volume, Å³": -0.8, "guest's moment in the other methods, μB": {"PBEsol": 1.05, "RPBE": 3.75, "optB86b-vdW": 1.05}, "those distances in the perfect crystal, Å": {"O": [1.96, 1.96, 1.99, 1.99, 1.99, 1.99]}, "guest's distance from the site, Å": 0.0, "largest move of a host atom, Å": 0.02, "strain energy of the fixed cell, eV": 0.0, "atoms around the guest (x y z from it, Å)": "O 1.40 1.40 0.00; O -1.40 -1.40 0.00; O 0.87 -0.87 1.58; O 0.87 -0.87 -1.58; O -0.87 0.87 -1.58; O -0.87 0.87 1.58; Ir 0.00 0.00 3.14; Ir 0.00 0.00 -3.14; O -1.38 3.10 0.00; O -3.10 1.38 0.00; O 3.10 -1.38 0.00; O 1.38 -3.10 0.00"}}, "on the O site": {"solution energy, eV": {"against pure O": {"r²SCAN": 4.25, "PBEsol": 4.71, "RPBE": 3.87, "optB86b-vdW": 4.58}, "Ir-rich": {"r²SCAN": 2.82, "PBEsol": 3.38, "RPBE": 2.96, "optB86b-vdW": 3.16}, "O-rich": {"r²SCAN": 4.25, "PBEsol": 4.71, "RPBE": 3.87, "optB86b-vdW": 4.58}}, "agreement": "r²SCAN, PBEsol, RPBE and optB86b-vdW put its value against pure O from 3.87 to 4.71 eV, a spread of 20% of r²SCAN's value.", "in r²SCAN": {"guest's nearest atoms' distances, Å": {"O": [2.03, 2.23, 2.23, 2.44, 2.44], "Ir": [2.28, 2.39, 2.39, 2.52]}, "guest's Bader charge, e": 1.02, "guest's Bader volume, Å³": 9.1, "guest's moment, μB": 3.08, "relaxation volume, Å³": 7.3, "those distances in the perfect crystal, Å": {"Ir": [1.96, 1.99, 1.99], "O": [2.43]}, "guest's distance from the site, Å": 1.18, "largest move of a host atom, Å": 0.13, "strain energy of the fixed cell, eV": 0.03, "atoms around the guest (x y z from it, Å)": "O -1.80 0.94 0.00; O 0.41 1.53 1.58; O 0.41 1.53 -1.58; Ir -0.46 -2.23 0.00; Ir 1.81 0.10 1.55; Ir 1.81 0.10 -1.55; O -1.33 -1.29 1.58; O -1.33 -1.30 -1.58; Ir -0.47 2.48 0.00; O 2.69 0.94 0.00; Ir -2.74 0.10 1.60; Ir -2.74 0.10 -1.60; O 0.93 -0.75 3.15; O 0.93 -0.75 -3.15; O 0.41 -3.02 1.59; O 0.41 -3.02 -1.59"}}, "added, as an interstitial": {"solution energy, eV": {"r²SCAN": 1.63, "PBEsol": 2.42, "RPBE": 2.19, "optB86b-vdW": 2.22}, "agreement": "r²SCAN, PBEsol, RPBE and optB86b-vdW put it from 1.63 to 2.42 eV, a spread of 48% of r²SCAN's value.", "in r²SCAN": {"form": "The guest lies off the sites, 1.81 Å from the nearest.", "guest's nearest atoms' distances, Å": {"O": [1.94, 1.94, 1.94, 1.94], "Ir": [2.49, 2.49, 2.5, 2.5]}, "guest's Bader charge, e": 1.44, "guest's Bader volume, Å³": 7.9, "guest's moment, μB": 3.49, "relaxation volume, Å³": 11.7, "atoms around the guest (x y z from it, Å)": "O 0.95 1.48 -0.82; O -0.95 -1.48 -0.82; O 1.48 -0.95 0.83; O -1.48 0.95 0.83; Ir 2.36 -0.03 -0.81; Ir -2.36 0.02 -0.81; Ir 0.03 2.36 0.82; Ir -0.03 -2.36 0.82; O 1.41 -0.88 -2.38; O -1.41 0.88 -2.38; O 0.88 1.41 2.38; O -0.88 -1.41 2.38; Ir 0.00 2.28 -2.40; Ir 0.00 -2.28 -2.40; Ir 2.28 0.00 2.40; Ir -2.28 0.00 2.40; O -0.84 3.15 -0.80; O 0.84 -3.15 -0.80; O 3.15 0.84 0.80; O -3.15 -0.84 0.80", "strain energy of the fixed cell, eV": 0.08}}}, "compared": {"Ir-rich": {"lowest of these sites": {"r²SCAN": "Ir site", "PBEsol": "Ir site", "RPBE": "Ir site", "optB86b-vdW": "Ir site"}, "each route's highest saddle over the guest on its lowest site, eV": {"as an interstitial": {"r²SCAN": 3.55, "PBEsol": 3.8, "RPBE": 3.87, "optB86b-vdW": 3.66}, "by Ir vacancies": {"r²SCAN": 8.23, "PBEsol": 7.29, "RPBE": 5.94, "optB86b-vdW": 7.21}}, "lowest of these routes": {"r²SCAN": "as an interstitial", "PBEsol": "as an interstitial", "RPBE": "as an interstitial", "optB86b-vdW": "as an interstitial"}}, "O-rich": {"lowest of these sites": {"r²SCAN": "Ir site", "PBEsol": "Ir site", "RPBE": "Ir site", "optB86b-vdW": "Ir site"}, "each route's highest saddle over the guest on its lowest site, eV": {"as an interstitial": {"r²SCAN": 6.41, "PBEsol": 6.46, "RPBE": 5.7, "optB86b-vdW": 6.5}, "by Ir vacancies": {"r²SCAN": 5.37, "PBEsol": 4.64, "RPBE": 4.11, "optB86b-vdW": 4.37}}, "lowest of these routes": {"r²SCAN": "by Ir vacancies", "PBEsol": "by Ir vacancies", "RPBE": "by Ir vacancies", "optB86b-vdW": "by Ir vacancies"}}}, "notes_on_the_results": {"doubts": ["The route by Ir vacancies has doubts, which its own record lists."]}, "run_times": ["r²SCAN relaxation of the perfect supercell, in our DFT code (144 atoms): 59 s on 16 vCPUs (AMD EPYC).", "r²SCAN single points at the full cutoff, on the fine mesh with a search for lower electronic states, and on the coarse mesh, in our DFT code (144 atoms): 539 s on 32 vCPUs (AMD EPYC).", "single points in PBEsol, RPBE, optB86b-vdW, in our DFT code (144 atoms): 159 s on 8 vCPUs (AMD EPYC).", "relaxations of a reference crystal or molecule in each functional, in our DFT code, 8 runs (1 to 6 atoms): 8 to 46 s each on 8 vCPUs (AMD EPYC).", "a search for single sites' forms with the learned potential PET-MAD-S 1.6, which only proposes structures, 2 runs (144 atoms): 202 to 221 s each on 4 vCPUs (AMD EPYC).", "r²SCAN relaxations of one site, in our DFT code, 2 runs (144 atoms): 426 to 510 s each on 8 vCPUs (AMD EPYC 9755).", "r²SCAN single points at the full cutoff, on the fine mesh with a search for lower electronic states, and on the coarse mesh, in our DFT code, 5 runs (144 to 145 atoms): 54 to 83 s each on one H100.", "single points in PBEsol, RPBE, optB86b-vdW, in our DFT code, 3 runs (144 to 145 atoms): 36 to 96 s each on one H100.", "a search for forms and paths with the learned potential PET-MAD-S 1.6, which only proposes structures (145 atoms): 854 s on 8 vCPUs (Intel Xeon).", "a stretch of the search for the lowest path, which is many r²SCAN relaxations and elastic bands, in our DFT code (145 atoms): 779 s on one H100."]}